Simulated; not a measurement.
{"formula": "Rh2CrSn", "space_group": "P4/mmm", "property": "magnetic ground state among collinear orders", "method": {"name": "r²SCAN", "program": "dft", "known_error": "On metals of V to Ni other than oxides and halides in our tests, it told rightly whether a magnet has a net moment or is an antiferromagnet in 82 of 96, made strong magnets' net moments 14% too large on average, and gave moments to 13 of 22 that have no magnetic order. Its competing phases and elements may have used any of our builds. Put on one zero, their energies agreed within 0.13 meV per atom in nine of ten, but about one magnetic run in fifty ended in another state."}, "notes": ["The moments are spins alone, and a site's is that within a sphere whose radius is about 0.4 of its atom's shortest bond.", "The values with spin–orbit coupling rest on a further run, with no atom moved and the spins started along c. All the others leave it out.", "r²SCAN puts the magnetic metals Cr, Fe and Co too low in energy beside many of their compounds, so one that has been made can seem unstable, most of all where that element is among its competing phases.", "Plain r²SCAN's moments in the antiferromagnetic metals that we tested were about right where the measured ones are large, but 1 to 2 μB too high where those are about 2 μB or less. Plain r²SCAN also gives moments, small or large, to many metals that have no magnetic order."], "caution": "Some of these results are doubtful; see the notes after them.", "structure": {"cell": {"a": 4.164, "c": 3.538}, "sites": [["Rh", "2e", 0, 0.5, 0.5], ["Cr", "1a", 0, 0, 0], ["Sn", "1c", 0.5, 0.5, 0]], "relaxed_in": "r²SCAN", "starting_structure": "a calculated one from the Alexandria database"}, "values": {"magnetic_order": "antiferromagnetic", "kind_of_order_is_decided_in_this_method": true, "net_moment_μB_per_formula_unit": 0.0, "site_moments_μB": {"Cr": [3.39, -3.39]}, "with_spin_orbit": {"sizes_of_spin_moments_μB": {"Cr": 3.38}}, "without_it_on_the_same_k_points": {"sizes_of_spin_moments_μB": {"Cr": 3.38}}, "list_of_orders": [{"order": "the ground state's order (spins opposed in all of the Cr–Cr pairs at 3.54 Å and all at 4.16 Å)", "energy_meV_per_magnetic_atom": -2.1}, {"order": "parallel spins", "energy_meV_per_magnetic_atom": 0}, {"order": "spins opposed in all of the Cr–Cr pairs at 3.54 Å and 3/4 at 4.16 Å", "energy_meV_per_magnetic_atom": 58}, {"order": "spins opposed in half of the Cr–Cr pairs at 3.54 Å and all at 4.16 Å", "energy_meV_per_magnetic_atom": 125}]}, "ground_state": {"method": "r²SCAN", "program": "dft", "energy_above_hull_meV_per_atom": 69}, "notes_on_the_results": {"notes": ["By their coarse meshes of k-points, the list's energies can be several meV off.", "The crystal lies 69 meV per atom above another structure of this formula, one from the Materials Project in space group I4/mmm.", "Spins are opposed in all of the Cr–Cr pairs at 3.54 Å and in all at 4.16 Å. The spins form alternating (111) layers, 2.3 Å apart.", "This is the lowest state found from ten collinear starts. The list's distances and energies, per Cr, are from rougher runs with fewer k-points, on the structure relaxed from parallel spins. With the full k-points, and relaxed only where that promised a gain, this state lies 6.7 meV per Cr below parallel spins. Relaxing this order promised next to no gain, so its structure is the one to which the parallel start relaxed. The list leaves out further states, from +127 up."]}}